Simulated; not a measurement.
{"formula": "Mg2AsN3", "space_group": "Cmc2_1", "property": "surface energy and band edges", "of": {"face": "(0 0 1)", "terminations": ["N, with 2 N at 0.23 Å beneath it as cut", "Mg2As, with 2 N at 0.44 Å beneath it as cut"]}, "method": {"name": "r²SCAN on a slab", "program": "dft"}, "notes": ["The cut breaks 7.0 Mg–N (2.10 Å) and 3.5 As–N (1.86 Å) bonds per nm², for the two new faces together.", "The slab's two sides differ, so its energy and stress are their means, and any pair of numbers is in the order of the terminations.", "The slab is bare and stoichiometric. A learned potential (PET-OMat) chose its cut.", "The remaining notes are on the crystal's structure and ground state.", "The gap in r²SCAN is typically 20 to 30% too narrow, by our tests."], "caution": "Some of these results are doubtful; see the notes after them.", "structure": {"cell": {"a": 9.93, "b": 5.745, "c": 5.036}, "sites": [["Mg", "8b", 0.1661, 0.163, 0], ["As", "4a", 0, 0.3334, 0.5005], ["N", "4a", 0, 0.3675, 0.8674], ["N", "8b", 0.1494, 0.1884, 0.4138]], "relaxed_in": "r²SCAN", "starting_structure": "a calculated one, made by putting other elements into a structure from the Materials Project or the Crystallography Open Database and relaxing it with the learned potential PET-OMat", "slab": {"atoms": 48, "thickness_A": 20.1, "surface_cell": {"a": 5.74, "b": 5.74, "gamma": 119.9}}}, "values": {"mean_surface_energy_J_per_m2": null, "ionisation_energy_eV": null, "electron_affinity_eV": null}, "ground_state": {"method": "r²SCAN", "program": "dft", "energy_above_hull_meV_per_atom": 0, "magnetic_order": "none"}, "notes_on_the_results": {"notes": ["As cut, the slab has an electric field inside, from a polar cut or from charge that passes between its sides, and it wasn't relaxed. Another termination of this face needn't have one. Such a field tilts a slab's levels, and makes its energy depend on its thickness. So its figures are unreliable, and none is given as a value."], "on_the_method": {"known_error": "None applies, since it gives no value."}}, "run_times": {"this_property": ["The learned potential PET-OMat, first guess at the structure, which DFT may not use (12 atoms): 9 s on 4 vCPUs (AMD EPYC).", "The learned potential PET-OMat, screening and relaxations of candidate slabs, 4 runs (at most 128 atoms): from 81 s (1 face) to 13 min (13 faces) on 16 vCPUs (AMD EPYC), summing to 18 min.", "r²SCAN relaxation in a fixed cell, 6 runs (cell with vacuum): from 14 s (36 atoms, 12 k-points, 4 steps) to 51 s (48 atoms, 8 k-points, 5 steps) on 16 vCPUs (AMD EPYC), summing to 3.0 min.", "r²SCAN single point, 9 runs: from 9 s (12 atoms, 80 k-points) to 46 s (36 atoms, 16 k-points, cell with vacuum) on 4 vCPUs (AMD EPYC), summing to 3.7 min.", "r²SCAN single point, 7 runs: from 15 s (12 atoms, 1,300 k-points) to 89 s (48 atoms, 100 k-points, cell with vacuum) on 16 vCPUs (AMD EPYC), summing to 4.2 min.", "r²SCAN single point with band energies, 3 runs (cell with vacuum): from 61 s (60 atoms, 16 k-points, bands at 28 k-points) to 1.8 min (72 atoms, 12 k-points, bands at 18 k-points) on 16 vCPUs (AMD EPYC), summing to 4.0 min.", "r²SCAN single point with band energies, 2 runs (12 atoms, bands at 1 k-point): 7 s (36 k-points) and 9 s (60 k-points) on 4 vCPUs (AMD EPYC).", "HSE06 single point with band energies (12 atoms, 36 k-points, bands at 3 k-points): 11 s on 16 vCPUs (AMD EPYC).", "HSE06 single point, 3 runs (cell with vacuum): from 2.1 min (36 atoms, 9 k-points) to 12 min (48 atoms, 6 k-points) on 16 vCPUs (AMD EPYC), summing to 18 min.", "Together these used 13 vCPU-hours.", "These runs were for 4 cuts of its faces together."]}}